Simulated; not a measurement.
{"formula": "HgP2", "space_group": "P6_3/mmc", "property": "pair of antisites", "of": {"defect": "Hg and P on each other's sites", "charge": 0}, "method": {"name": "r²SCAN+rVV10 supercell, relaxed in a fixed cell", "program": "dft", "known_error": "It wasn't checked against measurement; in our tests larger cells changed it by up to 0.52 eV, and may change it by more where the two atoms aren't neighbours or leave their sites."}, "notes": ["Only the neutral defect was calculated, though in a crystal with a gap a charged one may cost less.", "The values leave out spin–orbit coupling."], "caution": "Some of these results are doubtful; see the notes after them.", "values": {"energy_to_exchange_two_nearby_atoms_eV": null}, "structure": {"cell": {"a": 3.264, "c": 14.633}, "sites": [["Hg", "2b", 0, 0, 0.25], ["P", "4f", "1/3", "2/3", 0.042]], "relaxed_in": "r²SCAN+rVV10", "starting_structure": "a calculated one from the Alexandria database"}, "ground_state": {"method": "r²SCAN+rVV10", "program": "dft", "energy_above_hull_meV_per_atom": 38, "magnetic_order": "none"}, "notes_on_the_results": {"notes": ["Its energy isn't settled. Of the 38 atoms over 5.1 Å away, it moves 3 by more than the 0.5 Å that is allowed. The largest such move is Hg's 0.73 Å, so the supercell may be too small for it, or the crystal unstable. In a supercell of 72 atoms that repeats every 11.3 Å, the calculation gave 2.22 eV for the exchange of Hg–P (3.58 Å). A lone swap's energy in this crystal may be very different, so nothing here counts as a value. A learned potential (PET-OMat) gave DFT its first guess.", "The remaining notes are on the crystal's structure and ground state.", "Another structure of this formula, one built by analogy with a form of CdP₂, in space group Pna2_1, lies 34 meV per atom below the crystal.", "In r²SCAN+rVV10, a gap as narrow as this crystal's is often half the real one, or less."]}, "run_times": {"this_property": ["The learned potential PET-OMat, relaxations of a supercell with an antisite pair (72 atoms, 1 defect position): 68 s on 16 vCPUs (AMD EPYC).", "r²SCAN+rVV10 relaxation in a fixed cell, 3 runs (72 atoms, 2×2×2 k-mesh): from 75 s (8 steps) to 2.5 min (17 steps) on 16 vCPUs (Intel Xeon), summing to 5.2 min.", "r²SCAN+rVV10 single point, 5 runs (72 atoms): from 65 s (2×2×2 k-mesh, spin-polarised) to 3.4 min (48 k-points) on 16 vCPUs (Intel Xeon), summing to 8.6 min.", "r²SCAN+rVV10 single point, 2 runs (6 atoms): 4 s (96 k-points) and 6 s (576 k-points) on 4 vCPUs (Intel Xeon).", "Together these used 4.0 vCPU-hours.", "Its runs, timed or not, include those on the perfect crystal."]}}